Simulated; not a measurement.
{"formula": "SrMg5Ga2", "space_group": "Immm", "property": "surface energy and work function", "of": {"face": "(0 1 1)", "termination": "half a plane of Sr, with Mg at 1.03 Å beneath it as cut"}, "method": {"name": "r²SCAN on a slab", "program": "dft", "known_error": "In our r²SCAN tests, work functions were 0.2 eV too low on average and up to 0.7 (37 faces of 16 crystals), and five elements' mean surface energies within 21% of measurement; compounds' are untested."}, "notes": ["The surface stress is rough: in our test on one face of a metal, it went from 0.8 to 1.9 N/m with the mesh and the thickness.", "The cut leaves half of one plane on each side, and a face that ends in a whole plane can have very different values.", "The cut breaks 23.6 Sr–Mg (3.81 to 4.11 Å), 6.7 Mg–Ga (2.75 Å), 6.7 Mg–Mg (3.14 Å) and 6.7 Sr–Ga (3.36 Å) bonds per nm², for the two new faces together.", "The slab is bare and stoichiometric. A learned potential (PET-OMat) chose its cut and starting positions, from which r²SCAN relaxed it. A reconstruction may have been missed, and no other thickness was tried."], "structure": {"cell": {"a": 4.436, "b": 8.226, "c": 10.525}, "sites": [["Sr", "2a", 0, 0, 0], ["Mg", "2d", 0.5, 0, 0.5], ["Mg", "8l", 0, 0.1823, 0.3413], ["Ga", "4j", 0.5, 0, 0.2403]], "relaxed_in": "r²SCAN", "starting_structure": "a calculated one from the Alexandria database", "slab": {"atoms": 32, "thickness_A": 13.0, "surface_cell": {"a": 7.04, "b": 8.87, "gamma": 108.4}}}, "values": {"surface_energy_J_per_m2": 0.9, "work_function_eV": 2.74, "tensile_surface_stress_averaged_over_directions_N_per_m": 0.2, "outer_atoms_move_out_from_slab_middle_A": {"Sr": -0.41}}, "ground_state": {"method": "r²SCAN", "program": "dft", "energy_above_hull_meV_per_atom": 0, "magnetic_order": "none"}, "notes_on_the_results": {"notes": ["Another cut of this face gives 0.9 J/m², as the mean of its two sides."]}, "run_times": {"this_property": ["The learned potential PET-OMat, first guess at the structure, which DFT may not use (8 atoms): 9 s on 4 vCPUs (Intel Xeon).", "The learned potential PET-OMat, screening and relaxations of candidate slabs, 3 runs (at most 112 atoms): from 29 s (1 face) to 3.6 min (13 faces) on 16 vCPUs (AMD EPYC), summing to 4.7 min.", "r²SCAN relaxation in a fixed cell, 4 runs (cell with vacuum): from 22 s (24 atoms, 36 k-points, 4 steps) to 70 s (40 atoms, 20 k-points, 7 steps) on 16 vCPUs (Intel Xeon), summing to 3.6 min.", "r²SCAN single point, 8 runs: from 29 s (16 atoms, 104 k-points, cell with vacuum) to 2.1 min (32 atoms, 56 k-points, cell with vacuum) on 16 vCPUs (Intel Xeon), summing to 7.5 min.", "Together these used 4.2 vCPU-hours.", "These runs were for 4 cuts of its faces together."]}}